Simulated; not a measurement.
{"formula": "AgCd2GaS4", "space_group": "I-42m", "property": "point defect", "of": {"defect": "Ni on Ga's site"}, "method": {"name": "DD-RSH-CAM supercell at one k-point, with the atoms held where r²SCAN left them after a search in PBEsol, and corrected for its size", "program": "VASP 6.6.1, with our DFT code for the band gap and the permittivities, and pydefect 0.10.1 for the correction", "known_error": "Only four levels of V to Ni in semiconductors were checked, which were 0.5 eV from measured ones on average and up to 1.2."}, "notes": ["Charges from +3 to −3 were calculated, in a supercell of 48 atoms whose images lie 10.7 Å apart. There, at one mean-value k-point, away from Γ, VASP relaxed 33 defect structures with PBEsol, and then, with r²SCAN, the best at each charge that the defect held. A relaxation stops, often at its first step in the second functional, once it is predicted to gain under 4 meV more in the first or 8 meV in the second, and that gain is counted. One that runs out of steps may have up to 50 meV left. The size correction (after Kumagai and Oba) uses a static permittivity of 9.0 to 9.2 by axis.", "The remaining notes are on the crystal's structure and ground state.", "r²SCAN puts Cu's and Ag's filled d levels too high, so such a compound's gap is typically 0.6 to 1.1 eV too narrow, and can close."], "caution": "Some of these results are doubtful; see the notes after them.", "values": {"stable_charges": null, "transition_levels": null}, "structure": {"cell": {"a": 5.829, "c": 11.036}, "sites": [["Ag", "2a", 0, 0, 0], ["Cd", "4d", 0, 0.5, 0.25], ["Ga", "2b", 0, 0, 0.5], ["S", "8i", 0.2292, 0.2292, 0.3834]], "relaxed_in": "r²SCAN", "starting_structure": "a calculated one from the Alexandria database"}, "ground_state": {"method": "r²SCAN", "program": "our DFT code", "energy_above_hull_meV_per_atom": 1, "magnetic_order": "none"}, "notes_on_the_results": {"notes": ["VASP then ran DD-RSH-CAM on seven of the defect's structures and on the perfect cell, with the atoms held. Those are the states that were stable in r²SCAN or might become so, with any other spin that lay lowest in PBEsol but that neither of the two could hold, and the hybrid hasn't tested any other charge. The valence-band top is the perfect cell's highest level, moved by r²SCAN's step from its k-point to the true top, and the gap of 2.7 eV is DD-RSH-CAM's by our DFT code. DD-RSH-CAM's share of exact exchange falls from 100% at short range to 17% at long range, which is the inverse of the crystal's electronic permittivity, and is half way between at 0.4 Å.", "Its levels in DD-RSH-CAM aren't settled, since at a charge of +1 a carrier has a wide orbital, which in so small a cell gains up to 0.3 eV too much by exchange with itself.", "Counting from the valence-band top, the study from r²SCAN's energies, in HSE06's gap of 2.1 eV, has (0/−1) at 1.13 eV. That puts (0/−1) 0.97 eV below HSE06's conduction-band bottom.", "These further numbers aren't settled. Another state at a charge of +3 isn't counted, since a carrier is held only weakly or loosely, and a distortion that wasn't calculated might trap it. If it is counted, then by DD-RSH-CAM's own states, at +3, +2, +1, 0, −1 and −2, (+1/0) lies 0.11 eV above the valence-band top, (0/−1) lies 0.51 eV above the valence-band top and the uncounted state at a charge of +3 misses being stable by 0.98 eV. The energy of so spread a hole depends on the cell. At its one k-point, the perfect crystal's highest filled level lies 0.12 eV below the valence-band top, and the hole gains up to 0.30 eV by exchange with itself.", "Another form of this crystal is 2 meV per atom lower, so this one may be unstable to a distortion that this supercell can't hold."]}, "run_times": {"this_property": ["Our DFT code, r²SCAN DFPT permittivity and Born charges with their ground state (8 atoms, 147 k-points, further k-points of its own for the field's response): 33 s on 16 vCPUs (AMD EPYC).", "Our DFT code, RPA@r²SCAN dielectric matrix at one q-point with its ground state (8 atoms, 4 k-points, 782 empty bands, 150 eV screening cutoff): 13 s on 16 vCPUs (AMD EPYC).", "Our DFT code, DD-RSH-CAM single point (8 atoms, 75 k-points): 47 s on 16 vCPUs (AMD EPYC).", "Our DFT code, DD-RSH-CAM's screened stand-in single point with band energies (8 atoms, 75 k-points, bands at 2 k-points): 51 s on 16 vCPUs (AMD EPYC).", "Our DFT code, r²SCAN single point (8 atoms, 75 k-points): 6 s on 4 vCPUs (AMD EPYC).", "Our DFT code, HSE06 single point with band energies (8 atoms, 75 k-points, bands at 2 k-points): 48 s on 16 vCPUs (AMD EPYC).", "Our DFT code, r²SCAN single point with band energies (8 atoms, 5×5×5 k-mesh, bands at 4 k-points): 8 s on 4 vCPUs (AMD EPYC).", "Our DFT code, r²SCAN DFPT Γ-point phonons, permittivity and Born charges with their ground state (8 atoms, 147 k-points, further k-points of its own for the field's response): 43 s on 16 vCPUs (AMD EPYC).", "pydefect, finite-size charge corrections, 43 runs: 2 to 3 s each on 4 vCPUs (AMD EPYC), summing to 92 s.", "Its runs, timed or not, include those on the perfect crystal, and the semilocal search for the defect's structures."]}}